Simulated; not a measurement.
{"formula": "C16H6O8Pb2", "space_group": "C2/m", "property": "point defect", "of": {"defect": "H vacancy", "site": ["H", "8j", 0.0911, 0.3847, 0.7246]}, "method": {"name": "HSE06 supercell at one k-point, with the atoms held where r²SCAN+rVV10 left them after a search in PBEsol, and corrected for its size", "program": "VASP 6.6.1, with our DFT code for the band gap and the permittivities, and pydefect 0.10.1 for the correction"}, "notes": ["VASP then ran HSE06 on three of the defect's structures and on the perfect cell, with the atoms held. Those are the states that were stable in r²SCAN or might become so, and the hybrid hasn't tested any other charge. The valence-band top is the perfect cell's highest level, moved by r²SCAN's step from its k-point to the true top, and the gap of 3.3 eV is HSE06's by our DFT code. These values leave out spin–orbit coupling, which hardly changes the ground state's gap.", "Only the nearest neighbours are listed, so longer bonds may be left out.", "In such a compound of Pb, HSE06's gap may be too wide as well as too narrow, and the levels' depths err with it.", "The remaining notes are on the crystal's structure and ground state.", "The gap in r²SCAN+rVV10 is typically 20 to 30% too narrow, by our tests."], "caution": "Some of these results are doubtful; see the notes after them.", "structure": {"cell": {"a": 9.13, "b": 18.686, "c": 4.608, "beta": 117.89}, "sites": [["Pb", "4g", 0, 0.2254, 0], ["H", "4i", 0.113, 0, 0.396], ["H", "8j", 0.0911, 0.3847, 0.7246], ["C", "4i", 0.1986, 0, 0.6556], ["C", "4i", 0.4344, 0, 0.3263], ["C", "8j", 0.1305, 0.4361, 0.8449], ["C", "8j", 0.1889, 0.1323, 0.6407], ["C", "8j", 0.2466, 0.4358, 0.1757], ["O", "8j", 0.1202, 0.1274, 0.3308], ["O", "8j", 0.2047, 0.1908, 0.7917]], "relaxed_in": "r²SCAN+rVV10", "starting_structure": "a measured one from the Crystallography Open Database"}, "values": {"host_band_gap_eV": 3.25, "stable_charges": [1, 0, -1], "transition_levels": [{"charges": "+1/0", "above_valence_band_eV": 1.88, "below_conduction_band_eV": 1.37}, {"charges": "0/-1", "above_valence_band_eV": 2.55, "below_conduction_band_eV": 0.7}]}, "ground_state": {"method": "r²SCAN+rVV10", "program": "our DFT code", "energy_above_hull_meV_per_atom": 172, "magnetic_order": "none"}, "notes_on_the_results": {"notes": ["Charges from +3 to −1 were calculated, in a supercell of 96 atoms whose images lie 9.5 Å apart. There, at one mean-value k-point, away from Γ, VASP relaxed ten defect structures with PBEsol, and then, with r²SCAN+rVV10, the best at each charge that the defect held. A relaxation stops, often at its first step in the second functional, once it is predicted to gain under 4 meV more in the first or 8 meV in the second, and that gain is counted. One that runs out of steps may have up to 50 meV left. The size correction (after Kumagai and Oba) uses a static permittivity of 5.8 to 9.5 by axis. Of two sites it is on the one that is lowest at a charge of +1, by 2.20 eV in PBEsol. Its other charges were started only there, and on another site its levels may differ.", "As the Fermi level rises through the gap, the defect's charge goes from +1 to 0, then −1. (+1/0) lies 1.88 eV above the valence-band top and 1.37 eV below the conduction-band bottom. (0/−1) lies 2.55 eV above the valence-band top and 0.70 eV below the conduction-band bottom.", "Counting from the valence-band top, the study from r²SCAN+rVV10's energies, in the same gap, has (+1/0) at 1.55 eV; (0/−1) at 2.47 eV.", "At a charge of +1, one O atom nearby moves 1.6 Å towards the site, and then has 2 C at 1.38 to 1.41 Å. At a charge of 0, with one unpaired electron and 73% of the atoms' spin on one C, its nearest C (at first 1.08 Å away) moves by under 0.05 Å on average. At a charge of −1, its nearest C (at first 1.08 Å away) moves about 0.2 Å inwards."], "on_the_method": {"known_error": "This sort of defect wasn't checked systematically, but donors' levels deeper than 0.1 eV were 0.3 eV from measured ones on average, and anion vacancies' 0.5 eV."}}, "run_times": {"this_property": ["Our DFT code, r²SCAN single point (32 atoms, 36 k-points): 16 s on 4 vCPUs (AMD EPYC).", "Our DFT code, r²SCAN single point (32 atoms, 120 k-points): 10 s on 16 vCPUs (AMD EPYC).", "Our DFT code, r²SCAN single point with band energies, 3 runs (32 atoms, 36 k-points): from 9 s (bands at 33 k-points) to 14 s (bands at 99 k-points) on 16 vCPUs (AMD EPYC), summing to 32 s.", "Our DFT code, HSE06 single point with band energies (32 atoms, 36 k-points, bands at 1 k-point): 2.1 min on 16 vCPUs (AMD EPYC).", "Our DFT code, r²SCAN single point with band energies (32 atoms, 63 k-points, bands at 4 k-points): 6 s on 16 vCPUs (AMD EPYC).", "Our DFT code, r²SCAN DFPT Γ-point phonons, permittivity and Born charges with their ground state (32 atoms, 54 k-points, further k-points of its own for the field's response): 73 s on 16 vCPUs (AMD EPYC).", "pydefect, finite-size charge corrections, 11 runs: 2 to 3 s each on 4 vCPUs, summing to 25 s.", "Its runs, timed or not, include those on the perfect crystal, and the semilocal search for the defect's structures."]}}